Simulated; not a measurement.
{"formula": "Ce3YN4", "space_group": "Cmmm", "property": "electric field gradients and quadrupole couplings", "method": {"name": "r²SCAN", "program": "dft", "known_error": "In our tests on 74 crystals, none a known magnet or with a U, 83 quadrupole couplings lay typically 10% from the measured ones, but small ones can be far off, and in four salts with nearly degenerate d orbitals Fe's Mössbauer splittings were mostly 1.6 to 3 times too large."}, "notes": ["The gradients are for atoms at rest. Vzz is the tensor's principal value of largest size. A coupling is the size of eQVzz/h, for the isotope's tabulated quadrupole moment Q (Stone, IAEA, INDC(NDS)-0833, 2021). A site's number counts its element's sites in the structure's order.", "Spin–orbit coupling is left out, which can move the gradients at and beside Ce. In our tests it moved some heavy elements' by next to nothing, and Bi's in Bi₂Se₃ by over half.", "The gradients are those of the magnetic state, whose order, uneven filling of the orbitals or slight distortion can give a site a gradient or an asymmetry that the structure's symmetry forbids. Where it makes a site's atoms differ, the largest is given. An NQR line leaves out the hyperfine field of that order, which would split it.", "The remaining notes are on the crystal's structure and ground state.", "r²SCAN leaves the 4f electron of trivalent Ce at the Fermi level, which can make an insulator a metal. A partly filled 4f shell has several states in r²SCAN, and a calculation can end in one that is up to 0.1 eV per atom above the lowest.", "r²SCAN can give a metal moments that are too large, or that the real one lacks, and can choose the wrong order."], "caution": "Some of these results are doubtful; see the notes after them.", "structure": {"cell": {"a": 7.127, "b": 10.064, "c": 3.557}, "sites": [["Ce", "2a", 0, 0, 0], ["Ce", "4f", 0.25, 0.25, 0.5], ["Y", "2b", 0.5, 0, 0], ["N", "4h", 0.2537, 0, 0.5], ["N", "4i", 0, 0.2531, 0]], "relaxed_in": "r²SCAN", "starting_structure": "a calculated one from the Alexandria database"}, "values": {"sites": {"Ce1": {"Vzz_1e21_V_per_m2": null}, "Ce2": {"Vzz_1e21_V_per_m2": null}, "Y": {"Vzz_1e21_V_per_m2": 0.49, "asymmetry": 0.98}, "N1": {"Vzz_1e21_V_per_m2": -0.67, "asymmetry": 0.15, "Vzz_axis": "along b (towards a neighbouring Ce)", "isotope": "14N", "quadrupole_coupling_size_MHz": 0.331, "highest_NQR_line_MHz": 0.261}, "N2": {"Vzz_1e21_V_per_m2": 0.68, "asymmetry": 0.03, "Vzz_axis": "along b (along its bonds to Ce and Y)", "isotope": "14N", "quadrupole_coupling_size_MHz": 0.334, "highest_NQR_line_MHz": 0.253}}}, "ground_state": {"method": "r²SCAN", "program": "dft", "energy_above_hull_meV_per_atom": 16, "magnetic_order": "ferromagnetic", "kind_of_order_is_decided_in_this_method": false}, "notes_on_the_results": {"notes": ["In 10²¹ V/m², Vzz comes out as −2.12 (asymmetry 0.69) at Ce1 and −1.94 (asymmetry 0.70) at Ce2. That isn't given as a value, since the f shell may be partly filled, and this calculation can't be relied on for which of its orbitals are filled.", "By Löwdin's projections, N1's p orbital along the axis of Vzz holds 1.38 electrons, and the two across it 1.38 each on average; N2's p orbital along the axis of Vzz holds 1.37 electrons, and the two across it 1.37 each on average. These counts move charge from anions to cations, so they compare only between sites with like neighbours, and to about 0.03 electron. In our tests an imbalance of under 0.2 electron followed the gradient poorly.", "At Y, a coarser mesh of k-points may change the gradient by up to a quarter, or by 0.04 × 10²¹ V/m² where it is small.", "Where the asymmetry is near 1, Vzz's sign and axis say little.", "The remaining notes are on the crystal's structure and ground state.", "The magnetic order is undecided, since the lowest states are too close to rank with confidence."]}, "run_times": {"this_property": ["r²SCAN single point with electric field gradients, 2 runs (8 atoms, spin-polarised): 88 s (1,458 k-points) and 4.4 min (3,072 k-points) on 16 vCPUs (Intel Xeon).", "r²SCAN single point (8 atoms, 704 k-points, spin-polarised): 64 s on 16 vCPUs (Intel Xeon).", "Together these used 1.8 vCPU-hours."]}}